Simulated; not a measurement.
{"formula": "SrIrSi2", "space_group": "Cmcm", "property": "plasma frequency and Fermi velocity", "method": {"name": "r²SCAN", "program": "The DFT code and BoltzTraP2 26.3.1", "known_error": "In our tests on 28 metals, its plasma frequencies missed the measured ones by 13% in the median and were mostly too high, most of all in the magnets Fe and FeSn, at 1.7 and 2.6 times the measured."}, "notes": ["BoltzTraP2 interpolated the bands from 572 irreducible k-points. The sums over the Fermi surface are at 300 K, without spin–orbit coupling. The plasma frequency is Drude's, unscreened. All electrons are taken to have one mean free path λ, which isn't calculated. Correlations that make electrons heavier are left out."], "values": {"plasma_frequency_eV": 4.84, "rms_fermi_velocity_1e5_m_per_s": 6.58, "resistivity_times_mean_free_path_1e-16_ohm_m2": 14.4, "lowest_plasma_frequency_eV": 3.02, "highest_plasma_frequency_eV": 6.32, "resistivity_times_mean_free_path_along_best_axis_1e-16_ohm_m2": 8.27, "resistivity_times_mean_free_path_along_worst_axis_1e-16_ohm_m2": 35.1}, "structure": {"cell": {"a": 4.487, "b": 17.264, "c": 4.058}, "sites": [["Sr", "4c", 0, 0.1048, 0.25], ["Ir", "4c", 0, 0.32, 0.25], ["Si", "4c", 0, 0.4592, 0.25], ["Si", "4c", 0, 0.7528, 0.25]], "relaxed_in": "r²SCAN", "starting_structure": "a calculated one from the Alexandria database"}, "ground_state": {"method": "r²SCAN", "program": "dft", "energy_above_hull_meV_per_atom": 29, "magnetic_order": "none"}, "notes_on_the_results": {"notes": ["The plasma frequency is 6.32 eV along c, 4.61 along a and 3.02 along b, with a root mean square of 4.84. On their own k-mesh, these sums have 0.41 states per eV and atom at the Fermi level.", "The resistivity times λ is 8.27 × 10⁻¹⁶ Ω m² along c, 16.8 along a and 35.1 along b, with a harmonic mean of 14.4.", "The remaining notes are on the crystal's structure and ground state.", "Another structure of this formula, one built by analogy with a form of BaIrSi₂, in space group C222_1, lies 26 meV per atom below the crystal."]}, "run_times": {"this_property": ["r²SCAN single point with band energies (8 atoms, 270 k-points, bands at 88 k-points): 20 s on 4 vCPUs (AMD EPYC).", "r²SCAN single point with band energies, 4 runs (8 atoms, 270 k-points): from 8 s (bands at 238 k-points) to 13 s (bands at 320 k-points) on 16 vCPUs (AMD EPYC), summing to 42 s.", "BoltzTraP2, band interpolation and Boltzmann transport, 3 runs (8 atoms, 6 bands): from 5 s (88 irreducible k-points) to 7 s (572 irreducible k-points) on 4 vCPUs (Intel Xeon), summing to 17 s.", "Together these used 14 vCPU-minutes."]}}